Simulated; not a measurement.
{"formula": "ZnNi9O10", "space_group": "P-1", "property": "effective masses", "method": {"name": "r²SCAN+U without spin–orbit coupling or phonons, as the bare bands' conductivity masses, averaged over each edge's carriers at 300 K", "program": "The DFT code and BoltzTraP2 26.3.1", "known_error": "We have no test on magnets, whose masses depend strongly on the functional and the U."}, "notes": ["A carrier's mass is the harmonic mean over directions.", "The distance to the next band is the least at one k-point, among the states within 0.1 eV of the edge.", "A density-of-states mass is that of one band with both spins which would hold as many carriers.", "The moments are held in their order, which a real crystal may have lost at 300 K. Another order, even of nearly the same energy, can halve or double a heavy mass.", "Values are capped at 50 mₑ. A heavier mass is only rough, and the interpolation's noise can make it far too light.", "The calculated cell is nearly 10 copies of a smaller one. That folds the bands, so the next band can be the same one, brought from another wavevector.", "These masses can depend strongly on the U, and with the same U two codes differed by a quarter in one of our tests. Real carriers in such a crystal may hop as small polarons, which are left out.", "The remaining notes are on the crystal's structure and ground state.", "In our tests on oxides of divalent Mn or Ni, the gap in r²SCAN with a U was mostly too narrow, by up to 1.8 eV.", "r²SCAN+U can choose the wrong magnetic order, or give one to a crystal that really has none."], "values": {"electron_mass_mₑ": 0.38, "electron_density_of_states_mass_mₑ": 0.25, "effective_density_of_conduction_states_at_300_K_per_cm3": 3.2e+18, "distance_to_the_next_conduction_band_of_its_spin_eV": 0.5, "distance_to_the_conduction_bottom_of_the_other_spin_eV": 0.05, "hole_mass_mₑ": 2.0, "hole_masses_by_direction_mₑ": {"at 5° from b": 0.77, "at 6° from the normal to the bc plane": 5.0, "at 8° from the normal to the ab plane": "over 50"}, "hole_density_of_states_mass_mₑ": 3.2, "effective_density_of_valence_states_at_300_K_per_cm3": 1.4e+20, "distance_to_the_next_valence_band_of_its_spin_eV": 0.1, "distance_to_the_valence_top_of_the_other_spin_eV": 0.27}, "structure": {"cell": {"a": 5.137, "b": 5.924, "c": 6.625, "alpha": 102.82, "beta": 97.42, "gamma": 106.81}, "sites": [["Zn", "1a", 0, 0, 0], ["Ni", "1c", 0, 0.5, 0], ["Ni", "2i", 0.2002, 0.4004, 0.4005], ["Ni", "2i", 0.2008, 0.8998, 0.3998], ["Ni", "2i", 0.3988, 0.3, 0.7992], ["Ni", "2i", 0.3998, 0.7996, 0.7998], ["O", "2i", 0.0995, 0.4504, 0.7002], ["O", "2i", 0.1006, 0.9493, 0.6976], ["O", "2i", 0.3017, 0.3524, 0.101], ["O", "2i", 0.3025, 0.849, 0.1009], ["O", "2i", 0.5002, 0.7497, 0.5009]], "relaxed_in": "r²SCAN+U (U = 2.4 eV on Ni)", "starting_structure": "a calculated one from the Materials Project"}, "ground_state": {"method": "r²SCAN+U", "program": "dft", "energy_above_hull_meV_per_atom": 13, "magnetic_order": "ferrimagnetic"}, "notes_on_the_results": {"notes": ["Holes: 0.77 mₑ at 5° from b, 5.03 at 6° from the normal to the bc plane and 74 at 8° from the normal to the ab plane, with a harmonic mean of 1.98. Their density-of-states mass, that of one band with both spins which would hold as many carriers as all their valleys do, is 3.19 mₑ. At the edge's own wavevector, the next band of its spin lies 0.37 eV lower. Among the states within 0.1 eV of the edge, that vertical distance falls to about 0.10 eV. The other spin's edge lies about 0.27 eV lower."]}, "run_times": {"this_property": ["r²SCAN+U single point with band energies, 5 runs (20 atoms, 240 k-points, spin-polarised): from 61 s to 82 s (both of those: bands at 320 k-points) on 16 vCPUs (AMD EPYC), summing to 5.7 min.", "BoltzTraP2, band interpolation and Boltzmann transport (20 atoms, 10 bands, 707 irreducible k-points): 16 s on 4 vCPUs (Intel Xeon).", "Together these used 92 vCPU-minutes."]}}